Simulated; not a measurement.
{"formula": "C6H8Cl4N4Pd", "space_group": "P2_1/c", "property": "band gap", "method": {"name": "HSE06, without phonons or spin–orbit coupling, but for the values that name the coupling", "program": "dft", "known_error": ""}, "notes": ["If this gap lies between the filled and the empty d levels of Pd, excitations within that shell can absorb light far below it.", "Coordinates of k are in the reciprocal axes of the conventional cell."], "values": {"band_gap_eV": 3.09, "gap_type": "indirect", "valence_top_at": "zone-boundary point k = (0.5, 0, −0.5)", "conduction_bottom_at": "Γ", "least_direct_gap_eV": 3.16, "least_direct_gap_at": "Γ", "band_gap_with_spin_orbit_eV": 3.02}, "structure": {"cell": {"a": 4.649, "b": 10.574, "c": 11.854, "beta": 110.95}, "sites": [["Pd", "2a", 0, 0, 0], ["C", "4e", 0.1522, 0.1075, 0.4227], ["C", "4e", 0.1969, 0.5925, 0.8729], ["C", "4e", 0.3507, 0.0036, 0.4525], ["N", "4e", 0.0741, 0.0468, 0.6985], ["N", "4e", 0.101, 0.573, 0.168], ["H", "4e", 0.1747, 0.2011, 0.4612], ["H", "4e", 0.2539, 0.0884, 0.7679], ["H", "4e", 0.2622, 0.6891, 0.8651], ["H", "4e", 0.2983, 0.6218, 0.2162], ["Cl", "4e", 0.2597, 0.1487, 0.1442], ["Cl", "4e", 0.3498, 0.6559, 0.5999]], "relaxed_in": "r²SCAN+rVV10", "starting_structure": "a measured one from the Crystallography Open Database"}, "ground_state": {"method": "r²SCAN+rVV10", "program": "dft", "energy_above_hull_meV_per_atom": 209, "band_gap_eV": 1.72, "magnetic_order": "none"}, "notes_on_the_results": {"notes": ["The gap with spin–orbit coupling is HSE06's, less the 0.07 eV that the coupling takes from the gap in r²SCAN on this structure."]}, "run_times": {"this_property": ["HSE06 single point with band energies (46 atoms, 20 k-points, bands at 8 k-points): 52 s on 32 vCPUs (Intel Xeon).", "r²SCAN single point, 2 runs (46 atoms): 4 s (20 k-points) and 12 s (72 k-points) on 16 vCPUs.", "r²SCAN single point with band energies, 2 runs (46 atoms, 20 k-points): 13 s (bands at 31 k-points) and 28 s (bands at 75 k-points) on 16 vCPUs (Intel Xeon).", "r²SCAN+SOC single point with band energies (46 atoms, 20 k-points, with a search for the band edges over many further k-points): 26 s on 16 vCPUs (Intel Xeon).", "Together these used 50 vCPU-minutes.", "Of these, the runs added for a study of the band edges with spin–orbit coupling (methods run: r²SCAN, r²SCAN+SOC) used 22 vCPU-minutes.", "A calculation may also rest on runs that weren't added for it."]}}